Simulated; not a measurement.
{"formula": "Zr3Ru4Sn", "space_group": "R-3m", "property": "orbital make-up of the electronic states", "method": {"name": "r²SCAN, with Löwdin's projections of the states", "program": "our DFT code", "known_error": "In our tests on 61 crystals, our DFT code and VASP agreed within 0.05 eV on a centre and 1 point on a share nine times in ten, but another choice of orbitals often changes a share by 10 to 60% of itself, and typically moves a centre by 0.1 eV, or by 0.3 for an early metal's d and 0.7 for a metal's p."}, "notes": ["Our DFT code projects the states on free atoms' orbitals, made orthogonal by Löwdin's method, and our own script averages over energy, so counts and shares are approximate.", "A shell's centre is the mean energy of the middle 80% of its filled states, over all its element's atoms, and its marks are the means around their 10% and 90% points. Its count includes its share of the bonds, so a formally empty shell has one too.", "Energies are from the valence-band top, and states are counted down to −12 eV, or −17 for Zr 4d, Sn 5s and Sn 5p. A shell may have gaps between its marks, so its centre is a mean and needn't be a level. Weight in a distant band can pull a mark far out, and the centre too.", "The shares of the highest filled and the lowest empty state are means over any states that are degenerate with them. Those within 0.3 eV can differ, since a flatter band nearby can outweigh that state.", "The rest of the states lies in shells that aren't named, such as most elements' outer s, or in no orbital, as between the atoms. Most metals' empty p shells aren't projected on, so their neighbours' counts and shares take in part of that weight.", "These states are calculated without spin–orbit coupling, which would split Sn 5p.", "The remaining notes are on the crystal's structure and ground state.", "In an intermetallic compound, boride, carbide or silicide of a transition metal, the gap in r²SCAN can be too wide as well as too narrow."], "structure": {"cell": {"a": 4.578, "c": 22.55}, "sites": [["Zr", "3a", 0, 0, 0], ["Zr", "6c", 0, 0, 0.247], ["Ru", "6c", 0, 0, 0.1227], ["Ru", "6c", 0, 0, 0.3736], ["Sn", "3b", 0, 0, 0.5]], "relaxed_in": "r²SCAN", "starting_structure": "a calculated one from the Alexandria database"}, "values": {"filled_shells": {"Zr 4d": {"electrons_per_atom": 2.9, "centre_eV": -3.01, "lower_mark_eV": -4.8, "upper_mark_eV": -1.3}, "Ru 4d": {"electrons_per_atom": 7.4, "centre_eV": -2.71, "lower_mark_eV": -4.3, "upper_mark_eV": -1.4}, "Sn 5s": {"electrons_per_atom": 1.3, "centre_eV": -8.74, "lower_mark_eV": -9.6, "upper_mark_eV": -3.3}, "Sn 5p": {"electrons_per_atom": 2.8, "centre_eV": -4.13, "lower_mark_eV": -5.6, "upper_mark_eV": -1.2}}, "shares_within_0.3_eV_of_the_valence_band_top_percent": {"Sn 5p": 32, "Ru 4d": 27, "Zr 4d": 15, "Sn 5s": 1, "the rest": 25}, "shares_within_0.3_eV_of_the_conduction_band_bottom_percent": {"Ru 4d": 70, "Zr 4d": 26, "Sn 5p": 2, "the rest": 2}, "shares_of_the_highest_filled_state_percent": {"Sn 5p": 44, "Ru 4d": 17, "Zr 4d": 9, "the rest": 30}, "shares_of_the_lowest_empty_state_percent": {"Zr 4d": 77, "Ru 4d": 21, "the rest": 2}}, "ground_state": {"method": "r²SCAN", "program": "our DFT code", "energy_above_hull_meV_per_atom": 1, "magnetic_order": "none"}, "run_times": {"this_property": ["Our DFT code, r²SCAN single point with density of states (8 atoms, 8×8×8 k-mesh, 14×14×14 k-mesh for the density of states): 17 s on 16 vCPUs (AMD EPYC)."]}}